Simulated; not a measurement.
{"formula": "AgVO2(IO3)2", "space_group": "Pccn", "property": "the band gap in LAK, TASK, mTASK or HLE17, semilocal stand-ins for a hybrid", "method": {"name": "a meta-GGA made for gaps, starting from the crystal as relaxed in r²SCAN", "program": "VASP 6.6.1", "settings": {"functional": "TASK"}, "run_in": "TASK", "in_general": "Each meta-GGA is self-consistent on the ground state's structure and magnetic order, without spin–orbit coupling. Against measured gaps, our mean signed errors for s–p semiconductors and for insulators over 4.5 eV were: TASK +0.1 and −0.5 eV, mTASK +0.4 and +0.5, LAK −0.2 and −2.4, HLE17 −0.3 and −1.7, and r²SCAN −0.6 and −2.5. All were low for oxides with empty d shells, and TASK averaged −0.7 in oxides and fluorides. VASP gives the levels, and our own scripts find the band edges. Any check in GPAW calls Libxc through a wrapper of our own for LAK and HLE17, and makes some of its PAW files afresh."}, "values": {"band_gap_in_TASK_in_eV": 1.51, "excess_of_the_least_direct_gap_over_the_band_gap_in_TASK_in_eV": 0}, "structure": {"cell": {"a": 10.695, "b": 17.814, "c": 14.133}, "sites": [["Ag", "8e", 0.2381, 0.1403, 0.2413], ["Ag", "8e", 0.248, 0.1347, 0.0129], ["V", "8e", 0.2312, 0.6072, 0.2371], ["V", "8e", 0.2356, 0.612, 0.9928], ["I", "8e", -0.0022, 0.5121, 0.3775], ["I", "8e", 0.0093, 0.2155, 0.6234], ["I", "8e", 0.0185, 0.7064, 0.6239], ["I", "8e", 0.0432, 0.0179, 0.375], ["O", "8e", 0.069, 0.1197, 0.6214], ["O", "8e", 0.0813, 0.1013, 0.1203], ["O", "8e", 0.1004, 0.1347, 0.8806], ["O", "8e", 0.1092, 0.1109, 0.3804], ["O", "8e", 0.1057, 0.2442, 0.7253], ["O", "8e", 0.1088, 0.6635, 0.7229], ["O", "8e", 0.1068, 0.2499, 0.0267], ["O", "8e", 0.1065, 0.5316, 0.276], ["O", "8e", 0.1142, 0.5242, 0.4723], ["O", "8e", 0.1218, 0.6724, 0.528], ["O", "8e", 0.1233, 0.6685, 0.0211], ["O", "8e", 0.1324, 0.5203, 0.9779], ["O", "8e", 0.1384, 0.5135, 0.776], ["O", "8e", 0.1386, 0.6764, 0.2225], ["O", "8e", 0.2431, 0.6266, 0.8747], ["O", "8e", 0.2469, 0.5698, 0.1261]], "relaxed_in": "r²SCAN", "starting_structure": "a measured one from the Crystallography Open Database"}, "notes_on_the_results": {"notes": ["Band gap in TASK, by VASP, on the structure that r²SCAN gave: 1.51 eV, direct, at Γ.", "Band gap in r²SCAN itself, by our DFT code in the ground state: 1.48 eV, direct, at Γ."]}, "run_times": {"this_calculation": ["VASP, TASK ground state and band-edge search (192 atoms, 4 k-points): 15 h on 60 vCPUs (AMD EPYC)."]}}